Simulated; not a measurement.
{"formula": "LaWBO6", "space_group": "P2_1", "property": "second-order optical susceptibility", "method": {"name": "r²SCAN perturbation theory to third order, for the electrons at low frequency with the ions held", "program": "The DFT code, with our own scripts for the figures over directions", "known_error": "In our tests on 17 crystals with gaps over 1.5 eV in r²SCAN, a main entry was typically 15% from the one measured with infrared light and at worst 3 times it, in NaNO₂, and small entries were far rougher."}, "notes": ["The response has local fields but no excitons, and keeps r²SCAN's own gap, which is about 4.4 eV on its k-mesh, though a mesh can miss the band edges.", "d is half of χ⁽²⁾, in Voigt's notation with x along a, y along b and z normal to both. Symmetry, and Kleinman's at low frequency, gives the entries that aren't listed, and all change sign in the inverted crystal.", "A powder's d is Kurtz and Perry's root mean square over orientations, which ignores phase matching. The largest d is a size, without its sign.", "The values leave out spin–orbit coupling.", "The remaining notes are on the crystal's structure and ground state.", "In a wide-gap oxide of Ti, V, Nb, Ta, Mo or W, the gap in r²SCAN is typically 0 to 15% below the measured edge of absorption, by our tests."], "values": {"powder_d_pm_per_V": 1.07, "largest_d_with_pump_and_harmonic_polarised_alike_pm_per_V": 1.72, "light_polarised_for_that_d": "at θ = 69° from z and φ = 143° from x", "d_pm_per_V": {"d16": 1.33, "d23": 0.7, "d14": -0.4, "d22": -0.22}, "refractive_indices_for_light_polarised": {"at θ = 2° from z and φ = 180° from x": 1.912, "at θ = 88° from z and φ = 0° from x": 1.953, "along b": 1.961}, "miller_ratio_pm_per_V": 0.05}, "structure": {"cell": {"a": 6.033, "b": 4.103, "c": 9.465, "beta": 99.82}, "sites": [["La", "2a", 0.1425, 0, 0.1981], ["W", "2a", 0.2878, 0.9366, 0.6449], ["B", "2a", 0.3838, 0.4169, 0.0015], ["O", "2a", 0.0596, 0.0123, 0.7455], ["O", "2a", 0.1756, 0.5175, 0.0043], ["O", "2a", 0.2322, 0.0145, 0.4586], ["O", "2a", 0.2812, 0.5054, 0.6591], ["O", "2a", 0.4273, 0.5183, 0.2691], ["O", "2a", 0.436, 0.0917, 0.0331]], "relaxed_in": "r²SCAN", "starting_structure": "a calculated one from the Materials Project"}, "ground_state": {"method": "r²SCAN", "program": "dft", "energy_above_hull_meV_per_atom": 3, "magnetic_order": "none"}, "notes_on_the_results": {"notes": ["Miller's ratio is the powder's d over the cube of the mean linear susceptibility. The run bounds its own numerical error at 0.01 pm/V in an entry of d."]}, "run_times": {"this_property": ["r²SCAN DFPT Raman tensors and χ⁽²⁾ with their ground state (18 atoms, 24 k-points, 60-point k-mesh for the density and further k-points of its own for the field's response): 65 s on 16 vCPUs (Intel Xeon)."]}}